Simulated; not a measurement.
{"material": "3 layers of GaSe, stacked as AbbA BaaB AbbA", "series": ["3 layers of GaSe: the stacking changes"], "method": "Plane-wave PAW DFT in VASP, with static nuclei and a dipole correction, for a free-standing stack. It's relaxed in r²SCAN+rVV10 at 480 eV and 12×12 k-points, and again in each of rev-vdW-DF2, optB86b-vdW and LDA, on that method's own lattice. The lattice is the lone layer's. HSE06-D3(BJ) gives single points on the r²SCAN+rVV10 structures, at 350 eV and 6×6 k-points. Levels are generalised Kohn–Sham ones, on the mesh and the lines of symmetry, or for HSE06 on its mesh and at the main method's edges and valleys. Spin–orbit coupling is left out unless it's named, and starts with spin were tried in r²SCAN+rVV10. Each layer's type of structure is assumed, and it may never have been made in that form. The stacking is chosen, and keeps its threefold symmetry. It needn't be the lowest. The FFT grids are set by hand, so that compared runs share them, and VASP warns wherever one is under its accurate size.", "definitions": "A stacking's letters are its planes' sites from the bottom, with capitals for the anions and a space between layers. Two layers are parallel if the sites run the same way from the first plane of each to its second. The binding energy is against the layers alone on the same lattice, per area of one interface, and a spacing is between the facing planes of atoms. The potential's step is the electrostatic potential in the vacuum above less that below, and so is positive where the dipole points up. An electron's vacuum level is that much higher below than above. The polarisation is the dipole per area, which is ε₀ times the step. The moved electrons are those that cross the middle of a gap as the layers are put together.", "known_errors": ["Against measurements, r²SCAN+rVV10's mean absolute error, as a share of their mean, is 16% for the steps of BN's and four dichalcogenides' parallel stacks of 2 to 6 layers (chiefly Wang et al., arXiv:2108.07659, and Cao et al., arXiv:2407.20303; 14 values, mostly too low; 18% in changes between like cases, with 13 of 16 the right way; mark met); 0.3% for hexagonal layers' lattice constants, against their bulk crystals' (11 values, mostly too high; 2.2% in changes between like cases, with 53 of 53 the right way; mark met); 1.6% for the distances between layers' middles, against their bulk crystals' (13 values, mostly too high; 3.4% in changes between like cases, with 67 of 67 the right way; mark met). The marks are our own, and were set beforehand.", "r²SCAN+rVV10's steps are 10% off measured ones in bilayers and 20% in thicker stacks, for BN and dichalcogenides. It puts MoS₂'s above those of WS₂, MoSe₂ and WSe₂, where the one study of all four puts it lowest.", "The LDA has no long-range dispersion. Its binding energies in an early sample of bilayers differ from r²SCAN+rVV10's by 34% (144 cases, mostly below, and 50% at worst).", "Band edges and gaps weren't checked against measurements. These methods' gaps, HSE06's included, are usually under a free layer's quasiparticle gap."], "layers": [{"layer": "GaSe", "structure": "of GaSe's type", "r²SCAN+rVV10": {"own_lattice_constant_A": 3.751, "strain_percent": 0.0, "size_of_its_own_step_V": 0.0}}], "each_layer_against_the_one_below": ["antiparallel", "antiparallel"], "lattice_constant_A": {"r²SCAN+rVV10": 3.751, "rev-vdW-DF2": 3.783, "optB86b-vdW": 3.773, "LDA": 3.706}, "binding_energy_meV_per_A2": {"r²SCAN+rVV10": 14.98, "LDA": 8.81}, "spacings_from_the_bottom_A": {"r²SCAN+rVV10": [3.318, 3.318], "rev-vdW-DF2": [3.24, 3.24], "optB86b-vdW": [3.239, 3.239], "LDA": [3.14, 3.14]}, "potential's_step_mV": {"r²SCAN+rVV10": 0.0, "rev-vdW-DF2": 0.0, "optB86b-vdW": 0.0, "LDA": 0.0, "HSE06-D3(BJ)": 0.0}, "methods_agree_on_its_sign": "too small to tell", "polarisation_pC_per_m": {"r²SCAN+rVV10": 0.0, "rev-vdW-DF2": 0.0, "optB86b-vdW": 0.0, "LDA": 0.0, "HSE06-D3(BJ)": 0.0}, "rise_of_the_mean_potential_at_the_atoms_from_each_layer_to_the_next_mV": {"r²SCAN+rVV10": [7.8, -7.8], "rev-vdW-DF2": [11.3, -11.3], "rev-vdW-DF2 with spin–orbit coupling": [11.4, -11.4], "optB86b-vdW": [10.4, -10.4], "LDA": [9.2, -9.2], "HSE06": [8.5, -8.5]}, "electrons_moved_up_across_each_gap_1e12_per_cm2": {"r²SCAN+rVV10": [-0.06, 0.06]}, "gap_eV": {"r²SCAN+rVV10": 1.84, "rev-vdW-DF2": 1.165, "rev-vdW-DF2 with spin–orbit coupling": 1.147, "optB86b-vdW": 1.251, "LDA": 1.351, "HSE06": 2.254}, "valence_and_conduction_edges_against_the_vacuum_above_eV": {"r²SCAN+rVV10": [-5.584, -3.745], "rev-vdW-DF2": [-5.529, -4.364], "rev-vdW-DF2 with spin–orbit coupling": [-5.506, -4.359], "optB86b-vdW": [-5.497, -4.246], "LDA": [-5.452, -4.101], "HSE06": [-5.823, -3.57]}, "their_places": {"r²SCAN+rVV10": ["0.11 of the way from Γ to K, with 25%, 50% and 25% on the layers from the bottom", "Γ, with 30%, 41% and 30% on the layers from the bottom"], "rev-vdW-DF2 with spin–orbit coupling": ["0.11 of the way from Γ to K, with 26%, 48% and 26% on the layers from the bottom", "Γ, with 31%, 38% and 31% on the layers from the bottom"], "HSE06": ["0.12 of the way from Γ to M, with 25%, 51% and 25% on the layers from the bottom", "Γ, with 29%, 41% and 29% on the layers from the bottom"]}, "r²SCAN+rVV10_structure": {"cell_A": [[3.2484, -1.8754, 0.0], [3.2484, 1.8754, 0.0], [0.0, 0.0, 35.0]], "fractional_positions": {"Se": "0.0000 0.0000 0.2013; 0.0000 0.0000 0.3372; 0.3333 0.3333 0.4320; 0.3333 0.3333 0.5680; 0.0000 0.0000 0.6628; 0.0000 0.0000 0.7987", "Ga": "0.3333 0.3333 0.2345; 0.3333 0.3333 0.3040; 0.0000 0.0000 0.4653; 0.0000 0.0000 0.5347; 0.3333 0.3333 0.6960; 0.3333 0.3333 0.7655"}}, "run_times": ["r²SCAN+rVV10 relaxation in VASP, 3 runs (4 atoms): 202 to 407 s each on 8 vCPUs (AMD EPYC).", "r²SCAN+rVV10 relaxation in VASP (12 atoms): 1,329 s on 16 vCPUs (AMD EPYC).", "r²SCAN+rVV10 single point and bands in VASP (12 atoms): 551 s on 32 vCPUs (AMD EPYC).", "rev-vdW-DF2 relaxation in VASP, 2 runs (4 atoms): 92 to 240 s each on 8 vCPUs (AMD EPYC, Intel Xeon).", "rev-vdW-DF2 relaxation in VASP (12 atoms): 792 s on 16 vCPUs (AMD EPYC).", "rev-vdW-DF2 single point and bands in VASP (12 atoms): 496 s on 16 vCPUs (AMD EPYC).", "rev-vdW-DF2 single point and bands with spin–orbit coupling in VASP (12 atoms): 1,114 s on 32 vCPUs (AMD EPYC).", "optB86b-vdW relaxation in VASP, 2 runs (4 atoms): 97 to 213 s each on 8 vCPUs (AMD EPYC).", "optB86b-vdW relaxation in VASP (12 atoms): 530 s on 16 vCPUs (AMD EPYC).", "optB86b-vdW single point and bands in VASP (12 atoms): 367 s on 16 vCPUs (Intel Xeon).", "LDA relaxation in VASP, 2 runs (4 atoms): 68 to 106 s each on 8 vCPUs (AMD EPYC).", "LDA relaxation in VASP (12 atoms): 396 s on 16 vCPUs (AMD EPYC).", "LDA single point and bands in VASP (12 atoms): 267 s on 16 vCPUs (AMD EPYC).", "r²SCAN+rVV10 single points with spin in VASP (12 atoms): 1,712 s on 16 vCPUs (AMD EPYC).", "r²SCAN+rVV10 single points of the layers, together and alone, in VASP (12 atoms): 864 s on 16 vCPUs (AMD EPYC).", "HSE06-D3(BJ) single point in VASP (12 atoms): 1,025 s on 32 vCPUs (Intel Xeon)."]}